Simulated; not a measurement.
{"series": "added F, on bare NbN(100)", "what_changes": "the coverage", "about": "These values are gathered from the members' own records, and the series may have further members that aren't given here. A pair of members is compared in the methods that have both. The methods disagree on it if two put it in opposite orders, each by more than any stated margin, and it's otherwise too close to tell if one is within that margin. Signs are counted likewise. A percentage is null where the mean size is within the margin. Agreement between methods doesn't show that they're right.", "quantities": [{"quantity": "the mean energy of 1/2 F₂(g) → F(surface), in eV", "methods_and_checks": ["r²SCAN+rVV10, on the lowest structures that a search on learned potentials and DFT's relaxations found. A mean or a change counts from the starting surface. RPBE and rev-vdW-DF2 are single points on the r²SCAN+rVV10 structures and lattice, and of those only rev-vdW-DF2 has dispersion. The cell keeps the untreated lattice, so a modified layer can be strained. Energies have no zero-point, thermal or spin–orbit terms, and none is a barrier. These values haven't been checked against measurements."], "members": [{"member": "1.3 per nm², or 1/8 for each (1×1) cell of the unreconstructed face", "note": "The added atoms lie on the surface, and break none of its back bonds.", "r²SCAN+rVV10": -4.53, "RPBE": -3.99, "rev-vdW-DF2": -4.24}, {"member": "2.6 per nm², or 1/4 for each (1×1) cell of the unreconstructed face", "note": "The added atoms lie on the surface, and break none of its back bonds.", "r²SCAN+rVV10": -4.5, "RPBE": -3.96, "rev-vdW-DF2": -4.22}, {"member": "5.2 per nm², or 1/2 for each (1×1) cell of the unreconstructed face", "note": "The added atoms lie on the surface, and break none of its back bonds.", "r²SCAN+rVV10": -4.45, "RPBE": -3.89, "rev-vdW-DF2": -4.16}, {"member": "7.7 per nm², or 3/4 for each (1×1) cell of the unreconstructed face", "note": "The added atoms lie on the surface, and break none of its back bonds. Its own record lists a doubt.", "r²SCAN+rVV10": -4.33, "RPBE": -3.77, "rev-vdW-DF2": -4.07}, {"member": "10.3 per nm², or 1 for each (1×1) cell of the unreconstructed face", "note": "Back bonds broken in the cell: 5. Added atoms that lie beneath a neighbour: 0. Atoms other than H, N, O, S and halogens that lie over 1.2 Å from the starting places that they best match: 1 Nb (up to 5.4 Å; 1 lifted by over 1.5 Å, and at most 2.3). New bonds among the surface's own atoms: 1 Nb–N. Its own record lists a doubt.", "r²SCAN+rVV10": -4.28, "RPBE": -3.73, "rev-vdW-DF2": -3.99}, {"member": "15.5 per nm², or 3/2 for each (1×1) cell of the unreconstructed face", "note": "Back bonds broken in the cell: 16. Added atoms that lie beneath a neighbour: 8. Atoms other than H, N, O, S and halogens that lie over 1.2 Å from the starting places that they best match: 8 Nb (up to 4.1 Å; 8 lifted by over 1.5 Å, and at most 4.1). With so many moved, another matching of the atoms could give far fewer broken and new bonds. The added atoms have parted a group of 32 of its own atoms from the rest, so which atom came from where is unsure. Its own record lists a doubt.", "r²SCAN+rVV10": -4.29, "RPBE": -3.88, "rev-vdW-DF2": -3.95}, {"member": "20.6 per nm², or 2 for each (1×1) cell of the unreconstructed face", "note": "Back bonds broken in the cell: 23. Added atoms that lie beneath a neighbour: 11. Atoms other than H, N, O, S and halogens that lie over 1.2 Å from the starting places that they best match: 8 Nb (up to 7.1 Å; 8 lifted by over 1.5 Å, and at most 6.7). With so many moved, another matching of the atoms could give far fewer broken and new bonds. New bonds among the surface's own atoms: 3 Nb–N. The added atoms have parted a group of 31 of its own atoms from the rest, so which atom came from where is unsure. Its own record lists a doubt.", "r²SCAN+rVV10": -4.25, "RPBE": -3.81, "rev-vdW-DF2": -3.93}, {"member": "31.0 per nm², or 3 for each (1×1) cell of the unreconstructed face", "note": "Back bonds broken in the cell: 30. Added atoms that lie beneath a neighbour: 11. Atoms other than H, N, O, S and halogens that lie over 1.2 Å from the starting places that they best match: 8 Nb (up to 8.5 Å; 8 lifted by over 1.5 Å, and at most 8.1). With so many moved, another matching of the atoms could give far fewer broken and new bonds. The added atoms have parted a group of 30 of its own atoms from the rest, so which atom came from where is unsure. Its own record lists a doubt.", "r²SCAN+rVV10": -4.04, "RPBE": -3.64, "rev-vdW-DF2": -3.75}], "agreement": {"margin": 0.03, "all methods": {"on_each_member's_sign": {"agree": 8, "disagree": 0}, "on_each_pair's_order": {"agree": 21, "disagree": 4, "too_close_to_tell": 3}}, "RPBE against r²SCAN+rVV10": {"on_each_member's_sign": {"agree": 8, "disagree": 0}, "on_each_pair's_order": {"agree": 22, "disagree": 2, "too_close_to_tell": 4}, "mean_difference": 0.5, "mean_absolute_difference_as_percent_of_the_mean_size": 11.5, "mean_absolute_difference_in_changes_between_members_as_percent_of_their_mean_size": 42.1}, "rev-vdW-DF2 against r²SCAN+rVV10": {"on_each_member's_sign": {"agree": 8, "disagree": 0}, "on_each_pair's_order": {"agree": 24, "disagree": 0, "too_close_to_tell": 4}, "mean_difference": 0.295, "mean_absolute_difference_as_percent_of_the_mean_size": 6.8, "mean_absolute_difference_in_changes_between_members_as_percent_of_their_mean_size": 14.5}}}, {"quantity": "the change of the work function, in eV", "methods_and_checks": [{"for": ["1.3 per nm², or 1/8 for each (1×1) cell of the unreconstructed face", "2.6 per nm², or 1/4 for each (1×1) cell of the unreconstructed face", "5.2 per nm², or 1/2 for each (1×1) cell of the unreconstructed face", "7.7 per nm², or 3/4 for each (1×1) cell of the unreconstructed face"], "about": "r²SCAN+rVV10, on the lowest structures that a search on learned potentials and DFT's relaxations found. A mean or a change counts from the starting surface. RPBE and rev-vdW-DF2 are single points on the r²SCAN+rVV10 structures and lattice, and of those only rev-vdW-DF2 has dispersion. The cell keeps the untreated lattice, so a modified layer can be strained. Energies have no zero-point, thermal or spin–orbit terms, and none is a barrier. These values haven't been checked against measurements."}, {"for": ["10.3 per nm², or 1 for each (1×1) cell of the unreconstructed face", "15.5 per nm², or 3/2 for each (1×1) cell of the unreconstructed face", "20.6 per nm², or 2 for each (1×1) cell of the unreconstructed face", "31.0 per nm², or 3 for each (1×1) cell of the unreconstructed face"], "about": "r²SCAN+rVV10, on the lowest structures that a search on learned potentials and DFT's relaxations found. A mean or a change counts from the starting surface. RPBE and rev-vdW-DF2 are single points on the r²SCAN+rVV10 structures and lattice, and of those only rev-vdW-DF2 has dispersion. The cell keeps the untreated lattice, so a modified layer can be strained. Energies have no zero-point, thermal or spin–orbit terms, and none is a barrier. These values haven't been checked against measurements. A rebuilt layer's shift of levels depends on the structure that its search ended in, which all the methods share. In 76 such layers a second search moved it by a mean 22% (0.24 eV) in r²SCAN+rVV10, and by up to 2 eV, with a change of sign. It moved 78 plain overlayers' shifts by a mean 4%, and seven of those by 0.05 to 0.5 eV."}], "members": [{"member": "1.3 per nm², or 1/8 for each (1×1) cell of the unreconstructed face", "r²SCAN+rVV10": 0.71, "RPBE": 0.71, "rev-vdW-DF2": 0.67}, {"member": "2.6 per nm², or 1/4 for each (1×1) cell of the unreconstructed face", "r²SCAN+rVV10": 1.41, "RPBE": 1.39, "rev-vdW-DF2": 1.31}, {"member": "5.2 per nm², or 1/2 for each (1×1) cell of the unreconstructed face", "r²SCAN+rVV10": 2.58, "RPBE": 2.52, "rev-vdW-DF2": 2.36}, {"member": "7.7 per nm², or 3/4 for each (1×1) cell of the unreconstructed face", "note": "Its own record lists a doubt.", "r²SCAN+rVV10": 3.36, "RPBE": 3.27, "rev-vdW-DF2": 3.09}, {"member": "10.3 per nm², or 1 for each (1×1) cell of the unreconstructed face", "note": "Its own record lists a doubt.", "r²SCAN+rVV10": 2.86, "RPBE": 2.8, "rev-vdW-DF2": 2.6}, {"member": "15.5 per nm², or 3/2 for each (1×1) cell of the unreconstructed face", "note": "Its own record lists a doubt.", "r²SCAN+rVV10": 2.36, "RPBE": 2.33, "rev-vdW-DF2": 2.16}, {"member": "20.6 per nm², or 2 for each (1×1) cell of the unreconstructed face", "note": "Its own record lists a doubt.", "r²SCAN+rVV10": 2.17, "RPBE": 2.15, "rev-vdW-DF2": 1.97}, {"member": "31.0 per nm², or 3 for each (1×1) cell of the unreconstructed face", "note": "Its own record lists a doubt.", "r²SCAN+rVV10": 2.36, "RPBE": 2.34, "rev-vdW-DF2": 2.14}], "agreement": {"margin": 0.03, "all methods": {"on_each_member's_sign": {"agree": 8, "disagree": 0}, "on_each_pair's_order": {"agree": 27, "disagree": 0, "too_close_to_tell": 1}}, "RPBE against r²SCAN+rVV10": {"on_each_member's_sign": {"agree": 8, "disagree": 0}, "on_each_pair's_order": {"agree": 27, "disagree": 0, "too_close_to_tell": 1}, "mean_difference": -0.0375, "mean_absolute_difference_as_percent_of_the_mean_size": 1.7, "mean_absolute_difference_in_changes_between_members_as_percent_of_their_mean_size": 3.6}, "rev-vdW-DF2 against r²SCAN+rVV10": {"on_each_member's_sign": {"agree": 8, "disagree": 0}, "on_each_pair's_order": {"agree": 27, "disagree": 0, "too_close_to_tell": 1}, "mean_difference": -0.189, "mean_absolute_difference_as_percent_of_the_mean_size": 8.5, "mean_absolute_difference_in_changes_between_members_as_percent_of_their_mean_size": 9.2}}}, {"quantity": "the energy to take off NbF(g), in eV", "methods_and_checks": ["r²SCAN+rVV10. Each value is one local removal from the lowest structure that a search found, with ligands from within 5 Å. What stays behind was only relaxed, so a value is an upper bound, and can jump by several eV between members with the atom that was within reach and how well its hole heals. All the methods share those structures, so their agreement doesn't make such a jump a trend in etching. None has been checked against a measurement. RPBE and rev-vdW-DF2 are single points on the r²SCAN+rVV10 structures and lattice, and of those only rev-vdW-DF2 has dispersion. The cell keeps the untreated lattice, so a modified layer can be strained. Energies have no zero-point, thermal or spin–orbit terms, and none is a barrier."], "members": [{"member": "1.3 per nm², or 1/8 for each (1×1) cell of the unreconstructed face", "note": "Bonds cut: 5 Nb–N. It had 1 of its 1 ligand already.", "r²SCAN+rVV10": 8.1, "RPBE": 7.02, "rev-vdW-DF2": 8.55}, {"member": "2.6 per nm², or 1/4 for each (1×1) cell of the unreconstructed face", "note": "Bonds cut: 5 Nb–N. It had 1 of its 1 ligand already.", "r²SCAN+rVV10": 7.98, "RPBE": 6.88, "rev-vdW-DF2": 8.42}, {"member": "5.2 per nm², or 1/2 for each (1×1) cell of the unreconstructed face", "note": "Bonds cut: 5 Nb–N. It had 1 of its 1 ligand already.", "r²SCAN+rVV10": 7.69, "RPBE": 6.58, "rev-vdW-DF2": 8.14}, {"member": "7.7 per nm², or 3/4 for each (1×1) cell of the unreconstructed face", "note": "Bonds cut: 5 Nb–N. It had 1 of its 1 ligand already. Its own record lists a doubt.", "r²SCAN+rVV10": 7.48, "RPBE": 6.26, "rev-vdW-DF2": 7.96}, {"member": "10.3 per nm², or 1 for each (1×1) cell of the unreconstructed face", "note": "Bonds cut: 1 Nb–N and 4 Nb–F. It had 1 of its 1 ligand already. Its own record lists a doubt.", "r²SCAN+rVV10": 7.6, "RPBE": 6.42, "rev-vdW-DF2": 7.83}, {"member": "15.5 per nm², or 3/2 for each (1×1) cell of the unreconstructed face", "note": "Bonds cut: 5 Nb–N. It had 1 of its 1 ligand already. With the rest in its lowest known form it would be 7.33 eV in r²SCAN+rVV10. Its own record lists a doubt.", "r²SCAN+rVV10": 7.7, "RPBE": 6.6, "rev-vdW-DF2": 8.08}], "agreement": {"margin": 0.03, "all methods": {"on_each_member's_sign": {"agree": 6, "disagree": 0}, "on_each_pair's_order": {"agree": 13, "disagree": 1, "too_close_to_tell": 1}}, "RPBE against r²SCAN+rVV10": {"on_each_member's_sign": {"agree": 6, "disagree": 0}, "on_each_pair's_order": {"agree": 14, "disagree": 0, "too_close_to_tell": 1}, "mean_difference": -1.13, "mean_absolute_difference_as_percent_of_the_mean_size": 14.6, "mean_absolute_difference_in_changes_between_members_as_percent_of_their_mean_size": 22.4}, "rev-vdW-DF2 against r²SCAN+rVV10": {"on_each_member's_sign": {"agree": 6, "disagree": 0}, "on_each_pair's_order": {"agree": 13, "disagree": 1, "too_close_to_tell": 1}, "mean_difference": 0.405, "mean_absolute_difference_as_percent_of_the_mean_size": 5.2, "mean_absolute_difference_in_changes_between_members_as_percent_of_their_mean_size": 34.6}}}, {"quantity": "the energy to take off NbF₅(g), in eV", "methods_and_checks": ["r²SCAN+rVV10. Each value is one local removal from the lowest structure that a search found, with ligands from within 5 Å. What stays behind was only relaxed, so a value is an upper bound, and can jump by several eV between members with the atom that was within reach and how well its hole heals. All the methods share those structures, so their agreement doesn't make such a jump a trend in etching. None has been checked against a measurement. RPBE and rev-vdW-DF2 are single points on the r²SCAN+rVV10 structures and lattice, and of those only rev-vdW-DF2 has dispersion. The cell keeps the untreated lattice, so a modified layer can be strained. Energies have no zero-point, thermal or spin–orbit terms, and none is a barrier."], "members": [{"member": "7.7 per nm², or 3/4 for each (1×1) cell of the unreconstructed face", "note": "Bonds cut: 5 Nb–N and 4 Nb–F. It had 1 of its 5 ligands, and took 4 from other atoms. Its own record lists a doubt.", "r²SCAN+rVV10": 4.18, "RPBE": 1.95, "rev-vdW-DF2": 3.85}, {"member": "10.3 per nm², or 1 for each (1×1) cell of the unreconstructed face", "note": "Bonds cut: 1 Nb–N and 4 Nb–F. It had 5 of its 5 ligands already. With the rest in its lowest known form it would be 3.39 eV in r²SCAN+rVV10. Its own record lists a doubt.", "r²SCAN+rVV10": 3.67, "RPBE": 1.46, "rev-vdW-DF2": 3.11}, {"member": "15.5 per nm², or 3/2 for each (1×1) cell of the unreconstructed face", "note": "Bonds cut: 5 Nb–N and 7 Nb–F. It had none of its 5 ligands, and took 5 from other atoms. With the rest in its lowest known form it would be 4.07 eV in r²SCAN+rVV10. Its own record lists a doubt.", "r²SCAN+rVV10": 7.19, "RPBE": 4.13, "rev-vdW-DF2": 6.13}, {"member": "20.6 per nm², or 2 for each (1×1) cell of the unreconstructed face", "note": "Bonds cut: 4 Nb–F. It had 5 of its 5 ligands already. Its own record lists a doubt.", "r²SCAN+rVV10": 3.06, "RPBE": 0.93, "rev-vdW-DF2": 2.47}, {"member": "31.0 per nm², or 3 for each (1×1) cell of the unreconstructed face", "note": "Bonds cut: 3 Nb–F. It had 5 of its 5 ligands, but by the net change it left 1 of those behind, and took 1 from other atoms. Its own record lists a doubt.", "r²SCAN+rVV10": 1.19, "RPBE": 0.18, "rev-vdW-DF2": 0.94}], "agreement": {"margin": 0.03, "all methods": {"on_each_member's_sign": {"agree": 5, "disagree": 0}, "on_each_pair's_order": {"agree": 10, "disagree": 0}}, "RPBE against r²SCAN+rVV10": {"on_each_member's_sign": {"agree": 5, "disagree": 0}, "on_each_pair's_order": {"agree": 10, "disagree": 0}, "mean_difference": -2.13, "mean_absolute_difference_as_percent_of_the_mean_size": 55.2, "mean_absolute_difference_in_changes_between_members_as_percent_of_their_mean_size": 32.0}, "rev-vdW-DF2 against r²SCAN+rVV10": {"on_each_member's_sign": {"agree": 5, "disagree": 0}, "on_each_pair's_order": {"agree": 10, "disagree": 0}, "mean_difference": -0.558, "mean_absolute_difference_as_percent_of_the_mean_size": 14.5, "mean_absolute_difference_in_changes_between_members_as_percent_of_their_mean_size": 14.3}}}, {"quantity": "the energy to take off NF₃(g), in eV", "methods_and_checks": ["r²SCAN+rVV10. Each value is one local removal from the lowest structure that a search found, with ligands from within 5 Å. What stays behind was only relaxed, so a value is an upper bound, and can jump by several eV between members with the atom that was within reach and how well its hole heals. All the methods share those structures, so their agreement doesn't make such a jump a trend in etching. None has been checked against a measurement. RPBE and rev-vdW-DF2 are single points on the r²SCAN+rVV10 structures and lattice, and of those only rev-vdW-DF2 has dispersion. The cell keeps the untreated lattice, so a modified layer can be strained. Energies have no zero-point, thermal or spin–orbit terms, and none is a barrier."], "members": [{"member": "7.7 per nm², or 3/4 for each (1×1) cell of the unreconstructed face", "note": "Bonds cut: 5 Nb–N and 3 Nb–F. It had none of its 3 ligands, and took 3 from other atoms. With the rest in its lowest known form it would be 12.20 eV in r²SCAN+rVV10. Its own record lists a doubt.", "r²SCAN+rVV10": 13.11, "RPBE": 10.96, "rev-vdW-DF2": 12.36}, {"member": "10.3 per nm², or 1 for each (1×1) cell of the unreconstructed face", "note": "Bonds cut: 4 Nb–N and 3 Nb–F. It had none of its 3 ligands, and took 3 from other atoms. With the rest in its lowest known form it would be 13.13 eV in r²SCAN+rVV10. Its own record lists a doubt.", "r²SCAN+rVV10": 13.76, "RPBE": 11.71, "rev-vdW-DF2": 12.92}, {"member": "15.5 per nm², or 3/2 for each (1×1) cell of the unreconstructed face", "note": "Bonds cut: 5 Nb–N and 4 Nb–F. It had none of its 3 ligands, and took 3 from other atoms. With the rest in its lowest known form it would be 14.40 eV in r²SCAN+rVV10. Its own record lists a doubt.", "r²SCAN+rVV10": 15.41, "RPBE": 12.86, "rev-vdW-DF2": 14.2}, {"member": "20.6 per nm², or 2 for each (1×1) cell of the unreconstructed face", "note": "Bonds cut: 4 Nb–N and 3 Nb–F. It had none of its 3 ligands, and took 3 from other atoms. With the rest in its lowest known form it would be 12.83 eV in r²SCAN+rVV10. Its own record lists a doubt.", "r²SCAN+rVV10": 13.88, "RPBE": 11.85, "rev-vdW-DF2": 12.95}, {"member": "31.0 per nm², or 3 for each (1×1) cell of the unreconstructed face", "note": "Bonds cut: 3 Nb–N and 3 Nb–F. It had none of its 3 ligands, and took 3 from other atoms. With the rest in its lowest known form it would be 9.70 eV in r²SCAN+rVV10, by a run with a doubt. Its own record lists a doubt.", "r²SCAN+rVV10": 11.25, "RPBE": 9.55, "rev-vdW-DF2": 10.36}], "agreement": {"margin": 0.03, "all methods": {"on_each_member's_sign": {"agree": 5, "disagree": 0}, "on_each_pair's_order": {"agree": 9, "disagree": 0, "too_close_to_tell": 1}}, "RPBE against r²SCAN+rVV10": {"on_each_member's_sign": {"agree": 5, "disagree": 0}, "on_each_pair's_order": {"agree": 10, "disagree": 0}, "mean_difference": -2.1, "mean_absolute_difference_as_percent_of_the_mean_size": 15.5, "mean_absolute_difference_in_changes_between_members_as_percent_of_their_mean_size": 20.0}, "rev-vdW-DF2 against r²SCAN+rVV10": {"on_each_member's_sign": {"agree": 5, "disagree": 0}, "on_each_pair's_order": {"agree": 9, "disagree": 0, "too_close_to_tell": 1}, "mean_difference": -0.924, "mean_absolute_difference_as_percent_of_the_mean_size": 6.9, "mean_absolute_difference_in_changes_between_members_as_percent_of_their_mean_size": 11.1}}}]}